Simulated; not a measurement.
{"formula": "CdBeBr4", "space_group": "P-42c", "property": "spin–orbit splittings at the band edges", "method": {"name": "r²SCAN with spin–orbit coupling", "program": "dft", "known_error": "In our tests on 11 semiconductors with no atom heavier than tellurium, r²SCAN's split-off energies were typically 5% under the measured ones (in Carrier and Wei, arXiv:cond-mat/0403409), while its gaps are usually too narrow, and its spin splittings have had only one test against measurement (Sakano et al., arXiv:1205.3005)."}, "notes": ["The bands, and so the gap, were made self-consistent with spin–orbit coupling, with no atom moved.", "The remaining notes are on the crystal's structure and ground state.", "The gap of a halide in r²SCAN+rVV10 is typically 25 to 35% too narrow, by our tests."], "values": {"r²SCAN_gap_without_the_coupling_eV": 3.63, "r²SCAN_gap_with_the_coupling_eV": 3.57, "valence_top_at": "Γ", "conduction_bottom_at": "Γ", "valence_spin_splitting_meV": 0, "valence_spin_splitting_coefficient_α_eV_Å": 0.06, "conduction_spin_splitting_meV": 0, "conduction_spin_splitting_coefficient_α_eV_Å": "under 0.05"}, "structure": {"cell": {"a": 5.807, "c": 10.43}, "sites": [["Cd", "2e", 0, 0, 0], ["Be", "2b", 0.5, 0, 0.25], ["Br", "8n", 0.2392, 0.2914, 0.636]], "relaxed_in": "r²SCAN+rVV10", "starting_structure": "a calculated one, made by putting other elements into a structure from the Materials Project or the Crystallography Open Database and relaxing it with the learned potential PET-OMat"}, "ground_state": {"method": "r²SCAN+rVV10", "program": "dft", "energy_above_hull_meV_per_atom": 40, "magnetic_order": "none"}, "notes_on_the_results": {"notes": ["Without the coupling, neither edge is a threefold level that lies clear of the other bands, so no split-off energy is given.", "Spins at the valence edge: the band's two branches lie within 1 meV of each other. Near Γ they part by 2αk, with a linear coefficient α of 0.06 eV Å across [0 0 1] and next to nothing along it. The spins turn the opposite way to k as k goes round the point, in Dresselhaus's pattern. Their component along any one axis makes up at most 50% of their squared length, with each direction of k weighted by its splitting squared. Rashba's pattern makes up 0% of the spins' squared length, with the same weights.", "Spins at the conduction edge: the band's two branches lie within 1 meV of each other. Near Γ they have no splitting that is linear in k, or one with a coefficient under 0.05 eV Å. The fit gives about 0.015, which is too small to be resolved here."]}, "run_times": {"this_property": ["r²SCAN single point, 2 runs (12 atoms): 7 s (36 k-points) and 19 s (128 k-points) on 4 vCPUs (Intel Xeon).", "r²SCAN single point with band energies, 2 runs (12 atoms, 36 k-points): 15 s (bands at 23 k-points) and 35 s (bands at 42 k-points) on 4 vCPUs (Intel Xeon).", "r²SCAN+SOC single point with band energies (12 atoms, 36 k-points, with a search for the band edges over many further k-points): 21 s on 16 vCPUs (AMD EPYC).", "Together these used 11 vCPU-minutes."]}}